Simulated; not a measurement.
{"formula": "SrMn2Sb2", "space_group": "P-3m1", "property": "electric field gradients and quadrupole couplings", "method": {"name": "r²SCAN+rVV10", "program": "dft", "known_error": "In our tests on 74 crystals, none a known magnet or with a U, 83 quadrupole couplings lay typically 10% from the measured ones, but small ones can be far off, and in four salts with nearly degenerate d orbitals Fe's Mössbauer splittings were mostly 1.6 to 3 times too large."}, "notes": ["The gradients are for atoms at rest. Vzz is the tensor's principal value of largest size. A coupling is the size of eQVzz/h, for the isotope's tabulated quadrupole moment Q (Stone, IAEA, INDC(NDS)-0833, 2021).", "Spin–orbit coupling is left out, which can move the gradients at and beside Sb. In our tests it moved some heavy elements' by next to nothing, and Bi's in Bi₂Se₃ by over half.", "The gradients are those of the magnetic state, whose order, uneven filling of the orbitals or slight distortion can give a site a gradient or an asymmetry that the structure's symmetry forbids. Where it makes a site's atoms differ, the largest is given. An NQR line leaves out the hyperfine field of that order, which would split it.", "The remaining notes are on the crystal's structure and ground state.", "Without a U, the gap in r²SCAN+rVV10 of a compound with moments on an open d shell can be several times too narrow.", "With spin–orbit coupling a gap in r²SCAN+rVV10 is usually too narrow, so it needn't be nearer the real one than the gap without.", "r²SCAN+rVV10 can choose the wrong magnetic order, or give one to a crystal that really has none."], "values": {"sites": {"Sr": {"Vzz_1e21_V_per_m2": -0.76, "asymmetry": 0.0, "isotope": "87Sr", "quadrupole_coupling_size_MHz": 5.58, "highest_NQR_line_MHz": 0.93}, "Mn": {"Vzz_1e21_V_per_m2": -1.08, "asymmetry": 0.0, "isotope": "55Mn", "quadrupole_coupling_size_MHz": 8.66, "highest_NQR_line_MHz": 2.6}, "Sb": {"Vzz_1e21_V_per_m2": -1.67, "asymmetry": 0.0, "Vzz_axis": "along c (towards a neighbouring Mn)", "isotope": "121Sb", "quadrupole_coupling_size_MHz": 21.9, "highest_NQR_line_MHz": 6.57}}}, "structure": {"cell": {"a": 4.563, "c": 7.708}, "sites": [["Sr", "1a", 0, 0, 0], ["Mn", "2d", "1/3", "2/3", 0.3828], ["Sb", "2d", "1/3", "2/3", 0.7342]], "relaxed_in": "r²SCAN+rVV10", "starting_structure": "a calculated one from the Materials Project"}, "ground_state": {"method": "r²SCAN+rVV10", "program": "dft", "energy_above_hull_meV_per_atom": 0, "magnetic_order": "antiferromagnetic"}, "notes_on_the_results": {"notes": ["By Löwdin's projections, Sb's p orbital along the axis of Vzz holds 1.44 electrons, and the two across it 1.45 each on average. These counts move charge from anions to cations, so they compare only between sites with like neighbours, and to about 0.03 electron. In our tests an imbalance of under 0.2 electron followed the gradient poorly."]}, "run_times": {"this_property": ["r²SCAN+rVV10 single point with electric field gradients (5 atoms, 384 k-points, spin-polarised): 31 s on 4 vCPUs (AMD EPYC).", "r²SCAN+rVV10 single point (5 atoms, 384 k-points, spin-polarised): 58 s on 4 vCPUs (AMD EPYC).", "Together these used 5.9 vCPU-minutes."]}}